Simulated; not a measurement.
{"material": "amorphous B₅₇Si₄₃ oxide", "nominal_atomic_percent": {"B": 20.99, "O": 63.17, "Si": 15.84}, "how_its_cells_were_made": "The learned potential PET-MAD-S 1.6 cooled 6 melts of about 101 atoms (starting temperature 3800 to 4500 K) at 110 to 120 K/ps, with its pressure corrected to DFT's, to 45% of their starting temperature, and then to 300 K in a few ps. VASP, in r²SCAN+rVV10 without spin, then relaxed each glass's atoms and volume at 0 K. Springs kept the hot anions from pairing. So fast a quench leaves more disorder than a real glass has, and the composition may really crystallise or unmix.", "cell": "Number 1 of 6. One cell's values scatter about the glass's.", "atoms_in_the_cell": {"B": 22, "O": 65, "Si": 16}, "structure": {"method": "A learned potential's quench, last relaxed in r²SCAN+rVV10 by our DFT code.", "cubic_cell_side_angstrom": 11.129, "positions_angstrom": {"B": [[10.06, 5.14, 4.53], [6.04, 5.9, 8.69], [1.9, 6.71, 6.06], [1.77, 1.51, 2.05], [4.61, 0.19, 9.24], [8.8, 2.98, 4.14], [9.55, 6.33, 0.73], [5.76, 7.89, 7.36], [1.46, 9.33, 11.12], [10.76, 1.38, 0.84], [3.2, 6.8, 9.19], [8.35, 10.27, 3.7], [3.48, 8.74, 6.62], [3.22, 5.41, 0.11], [5.95, 4.2, 5.99], [7.81, 7.94, 3.72], [7.94, 6.98, 7.81], [3.32, 9.29, 9.55], [5.15, 0.93, 5.12], [7.37, 5.67, 1.28], [6.98, 9.61, 10.05], [7.77, 7.33, 10.76]], "O": [[10.69, 6.69, 1.36], [0.84, 10.82, 8.52], [4.3, 1.86, 5.69], [10.88, 6.02, 3.87], [3.04, 9.38, 3.15], [9.4, 1.46, 0.92], [8.02, 1.29, 7.61], [6.74, 1.4, 1.11], [0.36, 10.39, 6.0], [0.72, 6.81, 6.76], [10.02, 8.21, 5.55], [4.99, 0.86, 10.36], [4.55, 5.85, 3.86], [6.53, 10.05, 0.13], [9.5, 11.07, 9.42], [6.53, 4.47, 4.78], [9.41, 10.59, 4.5], [4.87, 8.7, 6.73], [9.11, 7.1, 10.82], [4.6, 10.98, 1.65], [2.51, 9.91, 10.44], [4.87, 4.93, 6.44], [3.54, 6.45, 10.46], [7.11, 7.81, 7.07], [6.88, 6.63, 0.41], [7.52, 9.22, 4.03], [2.85, 7.69, 6.05], [9.05, 10.08, 7.07], [1.81, 8.48, 0.97], [8.16, 2.42, 3.08], [9.67, 5.52, 5.79], [0.44, 8.45, 3.16], [4.11, 4.6, 0.83], [7.37, 8.32, 9.91], [2.48, 2.39, 1.27], [0.18, 9.68, 10.81], [9.31, 7.07, 7.77], [2.42, 0.71, 2.92], [8.71, 5.36, 1.25], [7.08, 10.41, 8.94], [4.67, 0.02, 4.24], [6.93, 6.97, 4.07], [1.93, 4.96, 0.43], [4.46, 9.94, 9.21], [3.0, 5.82, 8.22], [0.4, 1.45, 1.97], [2.45, 6.85, 2.86], [3.34, 3.26, 7.77], [2.81, 9.91, 6.88], [2.16, 5.64, 5.24], [6.49, 3.23, 6.78], [6.57, 5.13, 2.24], [2.02, 1.22, 6.81], [9.65, 4.02, 3.89], [0.24, 1.14, 10.76], [8.65, 2.5, 5.4], [5.33, 4.77, 8.96], [7.4, 5.94, 8.56], [4.36, 0.87, 8.1], [8.12, 10.95, 2.56], [2.95, 8.11, 8.93], [6.49, 0.94, 5.43], [2.59, 4.26, 3.06], [8.96, 7.67, 3.01], [5.32, 7.04, 8.36]], "Si": [[10.52, 7.24, 2.88], [4.1, 4.67, 7.87], [8.14, 1.31, 1.93], [5.72, 0.27, 0.56], [2.74, 3.95, 1.48], [11.05, 10.97, 9.83], [3.5, 1.8, 7.1], [9.99, 9.82, 5.79], [8.41, 10.99, 8.23], [6.12, 5.62, 3.7], [3.71, 10.85, 2.98], [2.96, 5.66, 3.81], [10.25, 6.89, 6.47], [1.49, 10.83, 7.04], [7.42, 1.98, 6.29], [1.96, 8.34, 2.56]]}}, "density": {"method": "The volume that VASP's r²SCAN+rVV10 gave after the learned potential's quench.", "known_error": "It was 4% from the measured density (root mean square) in 45 oxide glasses and dense films.", "g_per_cm3": 2.08}, "thermal_conductivity": {"method": "Calculated by the harmonic theory of Allen and Feldman, in r²SCAN+rVV10 without spin, by our plane-wave PAW DFT code. That relaxed the cell's atoms again at its volume, to 0.003 eV/Å, and found its force constants by perturbation theory, at 500 eV and Γ. They were interpolated to 4×4×4 wavevectors, with the long-ranged forces of the Born charges. A mode's diffusivity sums its couplings to the others by the heat flux, and we gave that sum's delta function a Gaussian's standard deviation of 1.8 meV, which is four spacings of the lower half of the modes. The modes have Bose–Einstein statistics, and the structure is frozen at every temperature. Anharmonicity, the long free paths of sound waves, any electrons' heat and a film's interfaces are left out.", "known_error": "It usually reads low, and it failed its check on films. For about 55 bulk oxide glasses at room temperature, it gave a median 0.8 of the measured value, and 0.65 to 1.1 for eight in ten. About a quarter of those were measured as diffusivities, which we multiplied by our own heat capacities. For 19 oxide and nitride films the median was 0.8 too, but that range was 0.5 to 1.6, and it predicted the changes between one laboratory's films no better than assuming none. In–Zn and In–Ga–Zn oxides read 0.45 to 0.75, and no oxide of Hf or Zr could be checked. Other temperatures are nearly unchecked, and the cold values can be much lower still, as Si₃N₄'s was at 100 K.", "at_300_k_w_per_m_k": 0.728, "along_x_y_and_z_at_300_k_w_per_m_k": [0.832, 0.705, 0.648], "by_temperature_w_per_m_k": {"100 K": 0.364, "150 K": 0.494, "200 K": 0.592, "250 K": 0.668, "300 K": 0.728, "400 K": 0.817, "500 K": 0.879, "600 K": 0.922}}, "dielectric_response": {"method": "Perturbation theory in r²SCAN+rVV10 by our DFT code, on a shifted 2×2×2 mesh, with the ions' part from the harmonic modes at Γ. One soft mode can dominate that part in a cell.", "known_error": "These weren't themselves checked against measurements. In 356 oxide cells both constants were a median 2% above those of a method in VASP, whose static constant erred by about 25% against measured oxides. That one was 1.6 to 1.8 times too high for five of nine films with much La or Zr, and only 0.4 to 0.6 of the four highest measured constants, those of Nb₂O₅, SrTa₂O₆, LaLuO₃ and a bismuth borate.", "electronic_dielectric_constant": 2.17, "static_dielectric_constant": 3.67, "mean_born_charges_e": {"B": 2.19, "O": -1.55, "Si": 3.29}}, "run_times": ["r²SCAN+rVV10 relaxation, perturbation theory with a field and Allen–Feldman sums in our DFT code (103 atoms): 389 s on 16 vCPUs (AMD EPYC)."]}